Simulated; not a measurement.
{"formula": "CuIn3P2Te2", "space_group": "P-4m2", "property": "point defect", "of": {"defect": "Cu vacancy"}, "method": {"name": "r²SCAN+rVV10 supercell at one k-point, searched from several starting structures in PBEsol, corrected for its size, and set against HSE06's band edges", "program": "VASP 6.6.1, with our DFT code for the band edges and the permittivity, and pydefect 0.10.1 for the correction", "known_error": "This sort of defect wasn't checked systematically, but donors' levels deeper than 0.1 eV were 0.4 eV from measured ones on average, and anion vacancies' 0.6 eV; formation energies were 0.5 eV off for Schottky and Frenkel pairs, nearly all in halides, and a like calculation of neutral oxygen vacancies was 0.8 eV off."}, "notes": ["The remaining notes are on the crystal's structure and ground state.", "The ground state's two gaps alone don't show whether spin–orbit coupling has inverted the bands.", "r²SCAN+rVV10 puts Cu's and Ag's filled d levels too high, so such a compound's gap is typically 0.6 to 1.1 eV too narrow, and can close.", "With spin–orbit coupling a gap in r²SCAN+rVV10 is usually too narrow, unless the bands are inverted, so it needn't be nearer the real one than the gap without."], "caution": "Some of these results are doubtful; see the notes after them.", "structure": {"cell": {"a": 4.262, "c": 12.137}, "sites": [["Cu", "1a", 0, 0, 0], ["In", "1d", 0, 0, 0.5], ["In", "2f", 0.5, 0.5, 0.2639], ["P", "2g", 0, 0.5, 0.3817], ["Te", "2g", 0, 0.5, 0.8845]], "relaxed_in": "r²SCAN+rVV10", "starting_structure": "a calculated one, made by putting other elements into a structure from the Materials Project or the Crystallography Open Database and relaxing it with the learned potential PET-OMat"}, "values": {"host_band_gap_eV": 0.8, "stable_charges": [0, -1], "transition_levels": [{"charges": "0/-1", "above_valence_band_eV": 0.04, "below_conduction_band_eV": 0.76, "kind": "shallow acceptor"}], "formation_energy_with_fermi_level_at_valence_band_top_eV": {"0": 0.65, "-1": 0.69}, "formation_energy_with_fermi_level_in_mid_gap_eV": 0.29, "growth_for_these_energies": {"favours_the_defect": "most", "chemical_potentials_from_elements_at_0_K_eV": {"Cu": -0.07}, "in_equilibrium_with": ["the phases into which the crystal would decompose, in its place", "solid Cu₂P from Alexandria", "solid InP from the Materials Project", "solid InTe (structure by analogy)", "solid CuIn₅Te₈ from the Materials Project"]}}, "ground_state": {"method": "r²SCAN+rVV10", "program": "our DFT code", "energy_above_hull_meV_per_atom": 12, "magnetic_order": "none"}, "notes_on_the_results": {"notes": ["Charges from +1 to −1 were calculated, in a supercell of 48 atoms whose images lie 9.5 Å apart. There, at one mean-value k-point, away from Γ, VASP relaxed six defect structures with PBEsol, and then, with r²SCAN+rVV10, the best at each charge that the defect held. A relaxation stops, often at its first step in the second functional, once it is predicted to gain under 4 meV more in the first or 8 meV in the second, and that gain is counted. One that runs out of steps may have up to 50 meV left. The size correction (after Kumagai and Oba) uses a static permittivity of 12.0 to 12.2 by axis, from our DFT code's perturbation theory with r²SCAN. That functional gives this crystal a direct gap of only 0.32 eV, so the permittivity is a rough one, from a coarse k-mesh that avoids the points of high symmetry.", "Aligned by the mean electrostatic potential, HSE06's valence-band top lies 0.38 eV below r²SCAN+rVV10's, and its conduction-band bottom 0.11 eV above r²SCAN+rVV10's, whose gap is 0.31 eV with the supercell's settings. These values leave out spin–orbit coupling, which narrows the ground state's gap by 0.12 eV. Unless it is said below, a deep level stays put while those edges move, so its depth changes by that edge's shift.", "The level (0/−1) is shallow: no deeper state of its hole was found by a search that began in PBEsol, and a hydrogen-like model with a calculated band mass of 0.46 free-electron masses binds it by roughly 0.043 eV.", "At a charge of −1, its 4 nearest Te (at first 2.55 Å away) move about 0.1 Å inwards.", "These energies put the crystal 12 meV per atom above its competing phases of other formulas, which is within the functional's error, so it is taken as level with them, which narrows the chemical potentials' range or fixes them.", "With the Fermi level less than 0.11 eV below the conduction-band bottom its energy is below zero, so it would form until it had pushed the Fermi level back."]}, "run_times": {"this_property": ["Our DFT code, r²SCAN single point, 2 runs (8 atoms): 10 s (50 k-points) and 14 s (243 k-points) on 4 vCPUs (AMD EPYC).", "Our DFT code, r²SCAN single point with band energies, 4 runs (8 atoms): from 10 s (147 k-points, bands at 4 k-points) to 25 s (100 k-points, bands at 78 k-points) on 4 vCPUs (AMD EPYC), summing to 58 s.", "Our DFT code, HSE06 single point with band energies (8 atoms, 147 k-points, bands at 3 k-points): 2.2 min on 16 vCPUs (AMD EPYC).", "Our DFT code, HSE06 single point (8 atoms, 147 k-points): 69 s on 16 vCPUs (AMD EPYC).", "Our DFT code, r²SCAN DFPT permittivity and Born charges with their ground state (8 atoms, 36 k-points): 4.1 min on 4 vCPUs (AMD EPYC).", "Our DFT code, r²SCAN DFPT Γ-point phonons with their ground state (8 atoms, 36 k-points): 12 min on 4 vCPUs (AMD EPYC).", "pydefect, finite-size charge corrections, 5 runs: 2 to 3 s each on 4 vCPUs, summing to 12 s.", "Its runs, timed or not, include those on the perfect crystal, and any on an element, but not those behind its hull of competing phases."]}}